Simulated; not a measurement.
{"formula": "YbAg", "space_group": "Pm-3m", "property": "surface energy and work function", "of": {"face": "(1 1 1)", "termination": "half a plane of Ag, with Yb at 1.04 Å beneath it as cut"}, "method": {"name": "r²SCAN on a slab", "program": "dft", "known_error": "In our r²SCAN tests, work functions were 0.2 eV too low on average and up to 0.7 (37 faces of 16 crystals), and five elements' mean surface energies within 21% of measurement; compounds' are untested."}, "notes": ["The surface stress is rough: in our test on one face of a metal, it went from 0.8 to 1.9 N/m with the mesh and the thickness.", "The cut leaves half of one plane on each side, and a face that ends in a whole plane can have very different values.", "The cut breaks 26.5 Yb–Ag (3.13 Å), 13.2 Ag–Ag (3.62 Å) and 13.2 Yb–Yb (3.62 Å) bonds per nm², for the two new faces together.", "The slab is bare and stoichiometric. A learned potential (PET-OMat) chose its cut and starting positions, from which r²SCAN relaxed it. A reconstruction may have been missed, and no other thickness was tried.", "The values leave out spin–orbit coupling.", "The remaining notes are on the crystal's structure and ground state.", "r²SCAN binds trivalent Yb too weakly, by about 0.6 eV for each Yb atom beyond its usual error, and divalent YbCl₂ by 0.4, in our tests against measurement. It also puts Yb's filled 4f levels too high, which narrows the gap of a compound of divalent Yb or closes it."], "caution": "The crystal's structure or ground state is in some doubt; see the notes after the results.", "structure": {"cell": {"a": 3.617}, "sites": [["Yb", "1a", 0, 0, 0], ["Ag", "1b", 0.5, 0.5, 0.5]], "relaxed_in": "r²SCAN", "starting_structure": "a measured one from the Crystallography Open Database", "slab": {"atoms": 28, "thickness_A": 14.6, "surface_cell": {"a": 5.12, "b": 8.86, "gamma": 90.0}}}, "values": {"surface_energy_J_per_m2": 0.9, "work_function_eV": 3.02, "tensile_surface_stress_averaged_over_directions_N_per_m": 0.9, "outer_atoms_move_out_from_slab_middle_A": {"Ag": -0.36}}, "ground_state": {"method": "r²SCAN", "program": "dft", "energy_above_hull_meV_per_atom": 0, "magnetic_order": "none"}, "notes_on_the_results": {"notes": ["Another cut of this face gives 0.9 J/m², as the mean of its two sides.", "The remaining notes are on the crystal's structure and ground state.", "Spin–orbit coupling takes the ground state's density of states at the Fermi level from 1.02 to 1.82 per eV per atom. So large a change may come from a sharp peak, and is then unreliable."]}, "run_times": {"this_property": ["The learned potential PET-OMat, first guess at the structure, which DFT may not use (2 atoms): 14 s on 4 vCPUs (AMD EPYC).", "The learned potential PET-OMat, screening and relaxations of candidate slabs, 3 runs (at most 112 atoms): from 16 s (1 face) to 32 s (7 faces) on 16 vCPUs, summing to 74 s.", "r²SCAN relaxation in a fixed cell, 4 runs (cell with vacuum): from 24 s (16 atoms, 50 k-points, 4 steps) to 2.3 min (28 atoms, 40 k-points, 5 steps) on 16 vCPUs (Intel Xeon), summing to 3.6 min.", "r²SCAN relaxation in a fixed cell (8 atoms, 100 k-points, cell with vacuum, 4 steps): 20 s on 4 vCPUs (Intel Xeon).", "r²SCAN single point, 3 runs (cell with vacuum): from 19 s (16 atoms, 120 k-points) to 3.4 min (28 atoms, 77 k-points) on 16 vCPUs, summing to 4.1 min.", "r²SCAN single point, 7 runs: from 17 s (2 atoms, 4,050 k-points) to 2.5 min (4 atoms, 2,464 k-points) on 4 vCPUs (Intel Xeon), summing to 6.4 min.", "Together these used 2.9 vCPU-hours.", "These runs were for 5 cuts of its faces together."]}}